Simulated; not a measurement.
{"formula": "Ti3GeO8", "space_group": "C222", "property": "point defect", "of": {"defect": "Al on Ti's site", "site": ["Ti", "4k", 0.25, 0.25, 0.7498]}, "method": {"name": "HSE06 supercell at one k-point, with the atoms held where r²SCAN left them after a search in PBEsol, and corrected for its size", "program": "VASP 6.6.1, with our DFT code for the band gap and the permittivities, and pydefect 0.10.1 for the correction", "known_error": "Only two deep acceptors' levels were checked, which were 0.06 and 0.13 eV deeper than measured; it binds localised holes less deeply than our study in r²SCAN, by up to 2 eV in the widest gaps."}, "notes": ["Only the nearest neighbours are listed, so longer bonds may be left out.", "In such a compound of Ti, HSE06's gap may be too wide as well as too narrow, and the levels' depths err with it.", "The remaining notes are on the crystal's structure and ground state.", "The gap in r²SCAN is typically 20 to 30% too narrow, by our tests."], "caution": "Some of these results are doubtful; see the notes after them.", "values": {"host_band_gap_eV": 3.96, "stable_charges": null, "transition_levels": [{"charges": "+2/-1", "above_valence_band_eV": null, "below_conduction_band_eV": null}]}, "structure": {"cell": {"a": 5.296, "b": 9.565, "c": 5.297}, "sites": [["Ti", "2a", 0, 0, 0], ["Ti", "4k", 0.25, 0.25, 0.7498], ["Ge", "2c", 0.5, 0, 0.5], ["O", "4g", 0, 0.2047, 0], ["O", "4h", 0, 0.301, 0.5], ["O", "8l", 0.2472, 0.4593, 0.7456]], "relaxed_in": "r²SCAN", "starting_structure": "a calculated one from the Alexandria database"}, "ground_state": {"method": "r²SCAN", "program": "our DFT code", "energy_above_hull_meV_per_atom": 30, "magnetic_order": "none"}, "notes_on_the_results": {"notes": ["Charges from +3 to −1 were calculated, in a supercell of 72 atoms whose images lie 9.6 Å apart. There, at one mean-value k-point, away from Γ, VASP relaxed 17 defect structures with PBEsol, and then, with r²SCAN, the best at each charge that the defect held. A relaxation stops, often at its first step in the second functional, once it is predicted to gain under 4 meV more in the first or 8 meV in the second, and that gain is counted. One that runs out of steps may have up to 50 meV left. The size correction (after Kumagai and Oba) uses a static permittivity of 21 to 34 by axis. Of two sites it is on the one that is lowest at a charge of −1, by 0.05 eV in PBEsol. Its other charges were started only there, and on another site its levels may differ.", "VASP then ran HSE06 on four of the defect's structures and on the perfect cell, with the atoms held. Those are the states that were stable in r²SCAN or might become so, and the hybrid hasn't tested any other charge. The valence-band top is the perfect cell's highest level, moved by r²SCAN's step from its k-point to the true top, and the gap of 4.0 eV is HSE06's by our DFT code.", "The study in r²SCAN has these doubts. The closed shell at a charge of +1 came out unstable beside a stable open one, from whose structure it wasn't started. So a lower form or spin of it may have been missed, and its energy and levels aren't settled. By this method a hole also traps itself in the perfect crystal, by 0.54 eV, so no more than the rest of its depth binds it to the defect. The hybrid ran only on its structures, so a level beside a charge of +1 isn't settled here either.", "As the Fermi level rises through the gap, the defect's charge seems to go from +2 to −1. (+2/−1) isn't settled, and came out 0.94 eV above the valence-band top and 3.02 eV below the conduction-band bottom. It takes more than one electron at once (negative U), and there the charge +1 lies 0.19 eV higher and 0 lies 0.24 eV higher.", "Counting from the valence-band top, the study from r²SCAN's energies, in the same gap, has (+2/0) at 0.74 eV; (0/−1) at 0.83 eV. That study's energy at a charge of 0 isn't plain r²SCAN's, whose self-interaction tends to spread a carrier. The trapped hole's energy is taken from its orbital, as calculated in the same structure without that carrier. Not all of that study's levels are settled.", "At a charge of −1, it has 6 O at 1.90 to 1.93 Å, where Ti had 6 O at 1.92 to 2.00 Å. At a charge of +2, with one unpaired electron and 88% of the atoms' spin on two O, it has 5 O at 1.76 to 1.90 Å, where Ti had 6 O at 1.92 to 2.00 Å (of which 1 O is now 2.20 Å away), and lies 0.5 Å off the site, and one O atom has moved 1.3 Å off its site, and two O have formed a bond of 1.35 Å.", "At a charge of +2, HSE06 leaves a force of 1.0 eV/Å, net of any in the perfect cell, on an atom, so that state might gain up to some tenths of an eV by relaxing. With self-interaction taken out, the study in r²SCAN traps a hole 0.83 eV from the valence-band top, at a charge of 0. Methods can differ by half an eV or more on such a carrier, even on one structure."]}, "run_times": {"this_property": ["Our DFT code, r²SCAN single point (12 atoms, 72 k-points): 13 s on 4 vCPUs (Intel Xeon Platinum 8259CL).", "Our DFT code, HSE06 single point with band energies (12 atoms, 90 k-points, bands at 4 k-points): 68 s on 16 vCPUs (AMD EPYC).", "Our DFT code, r²SCAN single point with band energies (12 atoms, 162 k-points, bands at 4 k-points): 10 s on 4 vCPUs (AMD EPYC 9R45).", "Our DFT code, r²SCAN DFPT Γ-point phonons, permittivity and Born charges with their ground state (12 atoms, 5×5×5 k-mesh, further k-points of its own for the field's response): 3.0 min on 4 vCPUs (Intel Xeon Platinum 8488C).", "pydefect, finite-size charge corrections, 28 runs: 2 to 5 s each on 4 vCPUs, summing to 72 s.", "Its runs, timed or not, include those on the perfect crystal, and the semilocal search for the defect's structures."]}}